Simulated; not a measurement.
{"title": "La dissolved in IrSi", "series": ["Guests in IrSi, on the Ir site", "Guests in IrSi, on the Si site", "La in silicides, on a metal's site", "La in silicides, on a non-metal's site"], "method": "Plane-wave PAW DFT in our DFT code, in a neutral periodic cell of the ideal crystal, of fixed size, at 0 K, with no zero-point energy or spin–orbit coupling. The learned potential PET-OMat-S 1.0 proposed starting structures, and gives none of the values. r²SCAN relaxed them with quicker settings: a 2×2×2 k-mesh, a smearing of 0.2 eV, coarser grids, larger cores for a host's late metals, and plane waves that fade out around 390 eV. r²SCAN's energies are single points at those structures, on a 6×6×5 mesh (interpolated from a coarser one) with that cutoff at 570 eV and a search for lower electronic and magnetic states, and are extrapolated from a smearing of 0.1 eV to none. PBEsol, RPBE and optB86b-vdW gave single points on the coarse mesh, with spin only where r²SCAN has moments and with those structures stretched to each one's own lattice, and take r²SCAN's correction for the mesh.", "definitions": "A solution energy is that of putting one guest atom in the crystal, and is positive where that costs energy. The guest comes from double hexagonal close-packed La. A removed host atom goes to a reservoir at either of two limits. Each is where the host meets that pure element (face-centred cubic Ir; diamond-cubic Si) or, if that comes first, where the other element's vacancies cost nothing. Each method has its own limits, which are named as in r²SCAN. These are outer bounds, which ignore antisites, the host's other compounds and any that the guest would form. A relaxation volume is by how much the defect would swell the crystal at a fixed shape (which the bulk modulus also assumes), from the cell's pressure. The strain energy is roughly what that swelling would take off the solution energy, and hasn't been taken off. A route's highest saddle includes the making of any vacancy, and so is its activation energy in equilibrium, along its easiest direction. Routes and sites that aren't listed aren't compared, and may be lower.", "known_errors": "These solution energies haven't been checked against measurements. In compounds, activation energies were on average 51% off the measured ones, and 9 of 10 were too high. That misses our mark for the values. In tests, a final mesh 1.6 times as dense moved 9 solution energies by 0.03 eV on average (0.9% of their size, and 0.06 eV at most). Cells of twice the size moved 15 solution energies by 0.05 eV on average (1.4% of their size, and 0.19 eV at most). VASP in our DFT code's place moved 9 solution energies by 0.01 eV on average (0.3% of their size, and 0.03 eV at most).", "doubts": ["Some of these results are doubtful; see the notes after them."], "host": {"name": "IrSi", "structure": "MnP type", "space_group": "Pnma (62)", "r²SCAN lattice constants, Å": [5.54, 3.259, 6.265], "r²SCAN bulk modulus, GPa": 242, "supercell": "96 sites, at least 11.61 Å from their images", "formation energy, eV per atom": {"r²SCAN": -0.73, "PBEsol": -0.73, "RPBE": -0.66, "optB86b-vdW": -0.65}, "r²SCAN mean Bader charges, e": {"Ir": -1.32, "Si": 1.32}, "r²SCAN chemical potentials, in eV from the pure elements'": {"Ir-rich": {"Ir": 0.0, "Si": -1.46}, "Si-rich": {"Ir": -1.46, "Si": 0.0}}}, "sites": {"on the Ir site": {"solution energy, eV": {"against pure Ir": {"r²SCAN": 2.84, "PBEsol": 3.08, "RPBE": 2.61, "optB86b-vdW": 2.52}, "Ir-rich": {"r²SCAN": 2.84, "PBEsol": 3.08, "RPBE": 2.61, "optB86b-vdW": 2.52}, "Si-rich": {"r²SCAN": 1.38, "PBEsol": 1.62, "RPBE": 1.28, "optB86b-vdW": 1.23}}, "agreement": "r²SCAN, PBEsol, RPBE and optB86b-vdW put its value against pure Ir from 2.52 to 3.08 eV, a spread of 20% of r²SCAN's value.", "in r²SCAN": {"guest's nearest atoms' distances, Å": {"Ir": [2.68, 2.69, 2.88, 3.4, 3.41, 3.47], "Si": [2.98, 3.0, 3.01, 3.03, 3.08, 3.31]}, "guest's Bader charge, e": 1.49, "guest's Bader volume, Å³": 18.1, "guest's moment, μB": 0.0, "relaxation volume, Å³": 25.2, "those distances in the perfect crystal, Å": {"Si": [2.4, 2.4, 2.44, 2.46, 2.56, 2.56], "Ir": [2.83, 2.83, 3.04, 3.04]}, "guest's distance from the site, Å": 1.12, "largest move of a host atom, Å": 1.62, "strain energy of the fixed cell, eV": 0.35, "atoms around the guest (x y z from it, Å)": "Ir 0.59 -1.97 -1.71; Ir 0.63 1.94 -1.75; Ir -2.31 -0.22 1.71; Si -2.79 0.18 -1.02; Si 2.41 1.78 0.02; Si 2.41 -1.80 0.11; Si -0.63 1.67 2.45; Si -0.52 -1.74 2.48; Si 1.48 -0.01 -2.95; Ir 0.54 3.22 0.97; Ir 3.11 0.03 1.41; Ir 0.57 -3.28 0.97"}}, "on the Si site": {"solution energy, eV": {"against pure Si": {"r²SCAN": 3.1, "PBEsol": 3.24, "RPBE": 2.86, "optB86b-vdW": 2.7}, "Ir-rich": {"r²SCAN": 1.64, "PBEsol": 1.79, "RPBE": 1.54, "optB86b-vdW": 1.4}, "Si-rich": {"r²SCAN": 3.1, "PBEsol": 3.24, "RPBE": 2.86, "optB86b-vdW": 2.7}}, "agreement": "r²SCAN, PBEsol, RPBE and optB86b-vdW put its value against pure Si from 2.70 to 3.24 eV, a spread of 17% of r²SCAN's value.", "in r²SCAN": {"guest's nearest atoms' distances, Å": {"Ir": [2.67, 2.67, 2.73, 2.74, 2.74, 2.9], "Si": [3.03, 3.04, 3.2, 3.36, 3.38, 3.45, 3.45]}, "guest's Bader charge, e": 1.36, "guest's Bader volume, Å³": 16.9, "guest's moment, μB": 0.0, "relaxation volume, Å³": 20.3, "those distances in the perfect crystal, Å": {"Ir": [2.4, 2.4, 2.44, 2.46, 2.56, 2.56], "Si": [2.71, 2.71]}, "guest's distance from the site, Å": 0.33, "largest move of a host atom, Å": 0.4, "strain energy of the fixed cell, eV": 0.23, "atoms around the guest (x y z from it, Å)": "Ir 1.61 1.99 0.74; Ir 1.60 -2.01 0.73; Ir -1.32 1.99 1.33; Ir 1.60 -0.04 -2.22; Ir -1.32 -2.01 1.32; Ir -1.29 -0.03 -2.60; Si -2.33 1.63 -1.06; Si -2.32 -1.66 -1.05; Si 2.51 -0.01 1.99; Si -0.21 3.34 -0.28; Si -0.21 -3.36 -0.28; Si 0.52 -1.72 2.94; Si 0.53 1.70 2.96"}}}, "compared": {"Ir-rich": {"lowest of these sites": {"r²SCAN": "Si site", "PBEsol": "Si site", "RPBE": "Si site", "optB86b-vdW": "Si site"}, "each route's highest saddle over the guest on its lowest site, or in a pair with a vacancy where that lies lower, eV": {"by Si vacancies": {"r²SCAN": 2.31, "PBEsol": 2.31, "RPBE": 2.12, "optB86b-vdW": 2.27}}, "such a pair's depth under the lowest site, with its vacancy paid for and with no clusters, eV": {"on Si sites": {"PBEsol": 0.43, "RPBE": 0.56, "optB86b-vdW": 0.45}}}, "Si-rich": {"lowest of these sites": {"r²SCAN": "Ir site", "PBEsol": "Ir site", "RPBE": "Ir site", "optB86b-vdW": "Ir site"}, "each route's highest saddle over the guest on its lowest site, eV": {"by Si vacancies": {"r²SCAN": 4.85, "PBEsol": 4.96, "RPBE": 4.47, "optB86b-vdW": 4.58}}}}, "notes_on_the_results": {"doubts": ["In r²SCAN the guest and a vacancy on the Si sites still attract by 0.51 eV when 4.81 Å apart. If that comes from the cell's size, that site's solution, binding and activation energies are off by up to as much.", "The route by Si vacancies has doubts, which its own record lists."]}, "run_times": ["r²SCAN relaxation of the perfect supercell, in our DFT code (96 atoms): 40 s on 16 vCPUs (AMD EPYC).", "r²SCAN single points at the full cutoff, on the fine mesh with a search for lower electronic states, and on the coarse mesh, in our DFT code, 3 runs (96 atoms): 28 to 37 s each on one H100.", "single points in PBEsol, RPBE, optB86b-vdW, in our DFT code, 3 runs (96 atoms): 10 to 12 s each on one H100.", "relaxations of a reference crystal or molecule in each functional, in our DFT code, 8 runs (1 to 8 atoms): 8 to 107 s each on 8 vCPUs (AMD EPYC, Intel Xeon).", "a search for single sites' forms with the learned potential PET-OMat-S 1.0, which only proposes structures, 2 runs (96 atoms): 70 to 84 s each on 4 vCPUs (AMD EPYC).", "r²SCAN relaxations of one site, in our DFT code, 2 runs (96 atoms): 68 to 152 s each on 8 vCPUs (AMD EPYC 9755)."]}